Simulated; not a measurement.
{"formula": "RbTl2TiBr6", "space_group": "P-1", "property": "orbital make-up of the electronic states", "method": {"name": "r²SCAN+U+rVV10 (U = 1.4 eV on Ti), with Löwdin's projections of the states", "program": "our DFT code", "known_error": "In our tests on eleven compounds of Cr to Ni, VASP's U, which acts on other orbitals than our DFT code's, gave the d states 1 to 9 points more of the valence edge, in one made the lowest empty state another band's, and moved the d states' centre up by up to 0.4 eV and the anion's p down by up to 0.6 in the five where those were compared, while another choice of orbitals often changes a share by 10 to 60% of itself."}, "notes": ["Our DFT code projects the states on free atoms' orbitals, made orthogonal by Löwdin's method, and our own script averages over energy, so counts and shares are approximate.", "A shell's centre is the mean energy of the middle 80% of its filled states, over all its element's atoms, and its marks are the means around their 10% and 90% points. Its count includes its share of the bonds, so a formally empty shell has one too.", "Energies are from the valence-band top, and states are counted down to −17 eV. A shell may have gaps between its marks, so its centre is a mean and needn't be a level. Weight in a distant band can pull a mark far out, and the centre too.", "The U lowers the filled states of the shell that it acts on and raises the empty ones, so these figures depend on its size.", "The shares of the highest filled and the lowest empty state are means over any states that are degenerate with them. Those within 0.3 eV can differ, since a flatter band nearby can outweigh that state.", "The rest of the states lies in shells that aren't named, such as most elements' outer s, or in no orbital, as between the atoms. Most metals' empty p shells aren't projected on, so their neighbours' counts and shares take in part of that weight.", "These states are calculated without spin–orbit coupling, which would split Br 4p, Rb 4p and Tl 6p.", "The remaining notes are on the crystal's structure and ground state.", "In our tests on five chlorides and bromides, the gap in r²SCAN with a U was up to 1.5 eV too narrow.", "r²SCAN+U+rVV10 can choose the wrong magnetic order, or give one to a crystal that really has none.", "A U can give moments to a compound with one d electron that really has none, as it does the metal SrVO₃, and VO₂, whose ions really pair.", "With a U, an order of the d orbitals can distort a crystal far more than it really does."], "caution": "The crystal's structure or ground state is in some doubt; see the notes after the results.", "values": {"filled_shells": {"Rb 4p": {"electrons_per_atom": 6.0, "centre_eV": -10.36, "lower_mark_eV": -10.4, "upper_mark_eV": -10.3}, "Tl 6s": {"electrons_per_atom": 2.0, "centre_eV": -4.27, "lower_mark_eV": -5.3, "upper_mark_eV": -1.3}, "Tl 6p": {"electrons_per_atom": 0.8, "centre_eV": null, "lower_mark_eV": null, "upper_mark_eV": -1.6}, "Ti 3d": {"electrons_per_atom": 2.4, "centre_eV": -2.22, "lower_mark_eV": null, "upper_mark_eV": -0.2}, "Br 4p": {"electrons_per_atom": 5.5, "centre_eV": -2.41, "lower_mark_eV": -3.9, "upper_mark_eV": -1.3}}, "shares_within_0.3_eV_of_the_valence_band_top_percent": {"Ti 3d": 68, "Br 4p": 27, "Tl 6p": 2, "Tl 6s": 2, "the rest": 1}, "shares_within_0.3_eV_of_the_conduction_band_bottom_percent": {"Ti 3d": 86, "Br 4p": 10, "Tl 6p": 3, "the rest": 2}, "shares_of_the_highest_filled_state_percent": {"Ti 3d": 58, "Br 4p": 35, "Tl 6s": 5, "Tl 6p": 1, "the rest": 1}, "shares_of_the_lowest_empty_state_percent": {"Ti 3d": 87, "Br 4p": 6, "Tl 6p": 5, "the rest": 2}, "other_spins_edge_below_the_valence_band_top_eV": 0.94, "other_spins_edge_above_the_conduction_band_bottom_eV": 0.65, "top_and_bottom_have_opposite_spins": false}, "structure": {"cell": {"a": 7.42, "b": 7.523, "c": 7.559, "alpha": 67.63, "beta": 67.75, "gamma": 67.7}, "sites": [["Rb", "1a", 0, 0, 0], ["Tl", "2i", 0.2678, 0.2595, 0.2707], ["Ti", "1h", 0.5, 0.5, 0.5], ["Br", "2i", 0.1755, 0.3803, 0.6784], ["Br", "2i", 0.3122, 0.8234, 0.6201], ["Br", "2i", 0.3846, 0.6815, 0.1777]], "relaxed_in": "r²SCAN+U+rVV10 (U = 1.4 eV on Ti)", "starting_structure": "a calculated one from the Alexandria database"}, "ground_state": {"method": "r²SCAN+U+rVV10", "program": "our DFT code", "energy_above_hull_meV_per_atom": 41, "magnetic_order": "ferromagnetic", "kind_of_order_is_decided_in_this_method": false}, "notes_on_the_results": {"notes": ["Part of Tl 6p lies far down, among the s bands, which pull its lower mark down to −14.7 eV, and can pull its centre too, which comes out at −4.51 eV, so neither is given as a value.", "Part of Ti 3d lies far down, among the s bands, which pull its lower mark down to −5.6 eV, so that isn't given as a value.", "The highest energy at which Rb 4p holds most of the states is −10.32 eV, and the next band begins 4.80 eV above that.", "The remaining notes are on the crystal's structure and ground state.", "The crystal's relaxation began in space group R3 with 10 atoms in the primitive cell, and didn't keep that symmetry.", "The magnetic order is undecided, since the lowest states are too close to rank with confidence. The spins lie 7.4 Å or more apart and hardly couple, so they would be paramagnetic at all but the lowest temperatures.", "The gap depends on the order: in r²SCAN+U+rVV10 and on the same k-points, another state, with opposed spins and no net moment, has a gap that is 0.21 eV wider.", "The electrons with a U may settle in several states, and this is the lowest that a search found in this cell."]}, "run_times": {"this_property": ["Our DFT code, r²SCAN+U+rVV10 single point with density of states (10 atoms, 4×4×4 k-mesh, 9×9×9 k-mesh for the density of states, spin-polarised): 63 s on 16 vCPUs (AMD EPYC)."]}}